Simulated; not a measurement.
{"material": "amorphous Hf₇₃Zr₁₈Si₉ oxide", "family": "amorphous high-κ oxides", "design": {"base": "Hf", "second": "Si", "second_percent": 9, "third": "Zr", "third_percent": 18, "fourth": null, "fourth_percent": 0, "nitrogen": 0}, "nominal_atomic_percent": {"Hf": 24.33, "O": 66.67, "Si": 3.0, "Zr": 6.0}, "method": "One cell of this glass, which learned potentials quenched from the melt and DFT then relaxed. One cell's values scatter about the glass's. Springs kept the hot anions from pairing. So fast a quench leaves more disorder than a real glass has, and the composition may really crystallise or unmix. VASP then calculated the cells in r²SCAN+rVV10 at one k-point, without spin. A cell counts as relaxed if no force is over 0.15 eV/Å. A learned potential proposes how the ions follow a strain or a field, and directions in which it slides are pinned. That can leave one cell's modulus a fifth too high. The moduli are Voigt's averages, an upper bound. Neighbours are counted within 1.32 times the cation's usual distance to its three nearest anions, and their means are over the cations. The mean bond length averages each kind of bond's median. The formation energy is from the elements' crystals and molecules, whose runs had their own cutoff and k-meshes, with no correction. The electrons' responses are plain r²SCAN's. The spectrum is of independent electrons on a finer mesh, with the empty bands raised by HSE06's shift. Tauc's line is fitted where α is 30,000 to 200,000 per cm, and no gap is given where it ends well below the cells' lowest transitions. The index is at 633 nm, from ε∞ in a finite field, with that spectrum's dispersion.", "check_against_measurements": {"summary": "Against measurements on dense films and bulk glasses of oxides and oxynitrides, this method's mean error, and its root-mean-square error in a change, were: density 1% low and 5% (45 cases); Young's modulus 18% low and 21% (29 cases); index 1% high and 3% (34 cases); dielectric constant κ 3% low and 37% (76 cases); Tauc gap 13% low and 23% (31 cases, and 1 with no value). Over amorphous materials of all sorts, they were 1% high and 2% for 50 bond lengths, and 1% high and 13% for 53 coordination numbers. No formation energy or thermal conductivity was compared.", "properties": {"density": {"bar": "met", "least_change_taken_as_resolved": "12%"}, "Young's modulus": {"bar": "missed, with an error in a change of 21% (23% among films), against a bar of 11% and 64% for predicting no change", "least_change_taken_as_resolved": "26%"}, "refractive index": {"bar": "missed, with an error in a change of 4.1% among films, against a bar of 3.5% and 19% for predicting no change", "least_change_taken_as_resolved": "7%"}, "dielectric constant κ": {"bar": "missed, with an error in a change of 37% (45% among films), against a bar of 15% and 90% for predicting no change", "least_change_taken_as_resolved": "57%"}, "Tauc gap": {"bar": "missed, with an error in a change of 23%, against a bar of 9% and 39% for predicting no change", "least_change_taken_as_resolved": "26%"}, "mean bond length": {"bar": "missed, with an error in a change of 2.7% among films, against a bar of 2% and 22% for predicting no change", "least_change_taken_as_resolved": "4%"}, "mean coordination number": {"bar": "missed, with an error in a change of 13% (15% among films), against a bar of 10% and 69% for predicting no change", "least_change_taken_as_resolved": "17%"}}}, "atoms_in_the_cell": {"Hf": 24, "O": 66, "Si": 3, "Zr": 6}, "density_g_per_cm3": 8.562, "youngs_modulus_gpa": 162.688, "mean_coordination": 6.455, "mean_bond_length_angstrom": 2.112, "formation_energy_ev_per_atom": -3.649, "bulk_modulus_gpa": 154.314, "shear_modulus_gpa": 61.425, "failures": [], "structure_from_the_learned_potential": {"cubic_cell_side_angstrom": 10.524, "positions_angstrom": {"Hf": [[1.341, 1.362, 4.801], [3.709, 9.593, 2.817], [6.794, 4.868, 7.952], [5.747, 1.239, 4.311], [8.77, 1.919, 5.939], [3.993, 5.782, 2.448], [9.396, 7.499, 9.059], [3.169, 2.235, 1.609], [7.558, 10.172, 9.771], [6.194, 2.511, 0.247], [0.795, 9.882, 0.692], [6.829, 4.427, 3.547], [9.339, 4.273, 1.135], [0.909, 3.709, 7.278], [7.289, 6.722, 0.891], [2.178, 7.014, 7.532], [9.326, 5.822, 5.916], [5.228, 7.652, 8.537], [7.59, 9.16, 6.135], [3.645, 10.053, 6.455], [3.671, 10.273, 9.797], [5.651, 1.998, 7.461], [0.165, 10.509, 8.028], [0.775, 4.197, 3.72]], "O": [[4.107, 0.726, 8.057], [3.659, 6.318, 8.821], [7.887, 8.767, 8.039], [6.325, 6.214, 9.635], [2.739, 3.781, 8.002], [2.222, 3.184, 0.176], [4.566, 0.947, 2.744], [1.612, 0.224, 9.444], [5.619, 8.857, 2.14], [7.377, 3.243, 1.816], [8.595, 6.0, 7.841], [8.346, 5.573, 2.43], [2.135, 10.215, 4.061], [7.891, 3.591, 9.816], [1.619, 10.521, 6.482], [0.427, 5.245, 1.919], [9.723, 3.271, 2.869], [3.609, 7.542, 3.316], [0.143, 6.076, 4.32], [7.663, 5.138, 5.175], [5.572, 9.322, 9.701], [8.112, 8.065, 2.396], [9.093, 6.112, 0.087], [2.795, 4.649, 3.487], [7.937, 8.29, 10.402], [0.374, 8.407, 7.505], [7.39, 0.8, 0.901], [5.392, 3.585, 9.104], [9.113, 7.838, 5.587], [5.196, 3.19, 3.918], [5.413, 8.839, 6.777], [9.99, 3.821, 5.552], [2.893, 8.531, 0.279], [5.927, 6.464, 7.022], [0.152, 1.834, 6.902], [6.64, 8.071, 4.541], [3.393, 5.93, 6.147], [7.686, 3.062, 7.24], [9.676, 2.346, 0.519], [1.082, 6.89, 9.412], [9.987, 0.088, 1.807], [7.579, 2.373, 4.259], [4.645, 9.717, 4.636], [0.748, 7.837, 1.184], [10.279, 3.59, 8.898], [4.303, 1.555, 5.758], [9.045, 1.103, 8.827], [4.476, 1.368, 0.163], [9.956, 9.444, 9.697], [2.848, 5.954, 0.747], [1.964, 3.263, 5.452], [3.345, 8.77, 8.195], [5.922, 5.763, 2.0], [6.855, 0.716, 6.213], [0.694, 5.714, 6.987], [7.343, 10.391, 3.597], [9.988, 1.18, 4.315], [4.565, 3.739, 1.133], [5.403, 3.872, 6.671], [0.127, 8.635, 3.543], [5.132, 5.59, 4.321], [9.338, 10.3, 6.296], [1.738, 2.325, 3.069], [2.565, 8.219, 5.835], [6.525, 1.256, 9.084], [2.571, 0.186, 1.352]], "Si": [[1.954, 7.203, 0.221], [6.898, 8.88, 3.118], [9.177, 2.589, 9.491]], "Zr": [[0.536, 8.908, 5.378], [3.906, 4.093, 5.372], [4.703, 7.351, 5.259], [3.523, 4.356, 9.758], [9.983, 7.034, 2.646], [8.739, 1.463, 2.48]]}}, "structure_relaxed_by_dft": {"cubic_cell_side_angstrom": 10.502, "positions_angstrom": {"Hf": [[1.334, 1.369, 4.837], [3.71, 9.572, 2.801], [6.773, 4.857, 7.935], [5.732, 1.238, 4.292], [8.744, 1.915, 5.936], [3.999, 5.752, 2.444], [9.374, 7.482, 9.031], [3.159, 2.232, 1.636], [7.548, 10.145, 9.754], [6.176, 2.488, 0.256], [0.779, 9.871, 0.684], [6.827, 4.414, 3.531], [9.358, 4.26, 1.118], [0.9, 3.713, 7.272], [7.286, 6.688, 0.884], [2.187, 6.988, 7.523], [9.303, 5.822, 5.908], [5.23, 7.651, 8.519], [7.553, 9.147, 6.109], [3.619, 10.031, 6.391], [3.657, 10.257, 9.754], [5.622, 1.991, 7.455], [0.147, 10.483, 8.004], [0.774, 4.192, 3.723]], "O": [[4.089, 0.711, 8.011], [3.656, 6.304, 8.82], [7.845, 8.738, 8.011], [6.303, 6.192, 9.61], [2.727, 3.776, 7.999], [2.2, 3.189, 0.209], [4.587, 0.939, 2.698], [1.598, 0.211, 9.422], [5.616, 8.84, 2.124], [7.363, 3.226, 1.813], [8.571, 5.989, 7.827], [8.351, 5.543, 2.42], [2.201, 10.21, 4.134], [7.849, 3.602, 9.8], [1.596, 10.473, 6.49], [0.454, 5.244, 1.927], [9.72, 3.261, 2.853], [3.616, 7.523, 3.3], [0.149, 6.084, 4.324], [7.647, 5.127, 5.168], [5.553, 9.311, 9.677], [8.112, 8.044, 2.379], [9.097, 6.099, 0.09], [2.791, 4.629, 3.487], [7.899, 8.254, 10.364], [0.353, 8.378, 7.506], [7.349, 0.785, 0.909], [5.373, 3.561, 9.077], [9.091, 7.833, 5.56], [5.175, 3.176, 3.877], [5.393, 8.831, 6.748], [9.966, 3.819, 5.545], [2.92, 8.518, 0.276], [5.913, 6.46, 6.997], [0.166, 1.831, 6.883], [6.628, 8.036, 4.519], [3.389, 5.908, 6.141], [7.687, 3.061, 7.254], [9.62, 2.32, 0.499], [1.088, 6.875, 9.393], [9.958, 0.088, 1.812], [7.561, 2.382, 4.258], [4.672, 9.715, 4.605], [0.757, 7.832, 1.17], [10.245, 3.602, 8.892], [4.267, 1.572, 5.727], [9.007, 1.108, 8.776], [4.432, 1.381, 0.143], [9.886, 9.447, 9.683], [2.852, 5.944, 0.757], [1.952, 3.273, 5.457], [3.338, 8.738, 8.158], [5.924, 5.749, 1.998], [6.828, 0.728, 6.196], [0.681, 5.709, 6.976], [7.343, 10.36, 3.607], [9.967, 1.181, 4.317], [4.556, 3.736, 1.137], [5.404, 3.857, 6.647], [0.165, 8.639, 3.511], [5.128, 5.562, 4.307], [9.295, 10.284, 6.298], [1.734, 2.317, 3.094], [2.559, 8.184, 5.806], [6.506, 1.245, 9.066], [2.542, 0.187, 1.38]], "Si": [[1.969, 7.195, 0.219], [6.896, 8.853, 3.103], [9.123, 2.593, 9.447]], "Zr": [[0.546, 8.859, 5.364], [3.902, 4.064, 5.353], [4.697, 7.322, 5.248], [3.515, 4.343, 9.755], [9.978, 7.026, 2.638], [8.715, 1.465, 2.478]]}}, "run_times": ["melt and quench on the learned potential PET-MAD-S 1.6 (with VASP's single points, to correct its pressure), 6 runs (99 to 102 atoms): 3,534 to 7,330 s each on 4 vCPUs (AMD EPYC, Intel Xeon).", "r²SCAN+rVV10 relaxation in VASP, 6 runs (99 to 102 atoms): 289 to 482 s each on 16 vCPUs (AMD EPYC).", "r²SCAN response to a field in VASP, 4 runs (99 to 102 atoms): 1,174 to 1,686 s each on 16 vCPUs (AMD EPYC, Intel Xeon).", "r²SCAN+rVV10 force constants in VASP, 4 runs (99 to 102 atoms): 431 to 867 s each on 16 vCPUs (AMD EPYC, Intel Xeon).", "r²SCAN+rVV10 elastic constants in VASP, 6 runs (99 to 102 atoms): 836 to 1,173 s each on 16 vCPUs (AMD EPYC, Intel Xeon).", "HSE06 levels in VASP, 4 runs (99 to 102 atoms): 216 to 299 s each on 16 vCPUs (AMD EPYC, Intel Xeon).", "r²SCAN optical spectrum in VASP, 4 runs (99 to 102 atoms): 720 to 858 s each on 16 vCPUs (AMD EPYC)."]}